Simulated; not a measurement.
{"formula": "TaNb2Fe5B2", "space_group": "P4/mbm", "property": "plasma frequency and Fermi velocity", "method": {"name": "r²SCAN", "program": "The DFT code and BoltzTraP2 26.3.1", "known_error": "In our tests on 28 metals, its plasma frequencies missed the measured ones by 13% in the median and were mostly too high, most of all in the magnets Fe and FeSn, at 1.7 and 2.6 times the measured."}, "notes": ["BoltzTraP2 interpolated the bands from 930 irreducible k-points. The sums over the Fermi surface are at 300 K, without spin–orbit coupling. The plasma frequency is Drude's, unscreened. All electrons are taken to have one mean free path λ, which isn't calculated. Correlations that make electrons heavier are left out.", "These are the figures of the magnetic order that is given, and can change much with that order.", "The remaining notes are on the crystal's structure and ground state.", "r²SCAN puts the magnetic metals Cr, Fe and Co too low in energy beside many of their compounds, so one that has been made can seem unstable, most of all where that element is among its competing phases.", "r²SCAN can give a metal moments that are too large, or that the real one lacks, and can choose the wrong order."], "caution": "The crystal's structure or ground state is in some doubt; see the notes after the results.", "structure": {"cell": {"a": 8.72, "c": 3.014}, "sites": [["Ta", "2a", 0, 0, 0], ["Nb", "4g", 0.1752, 0.6752, 0], ["Fe", "2c", 0, 0.5, 0.5], ["Fe", "8j", 0.0696, 0.2224, 0.5], ["B", "4g", 0.3815, 0.8815, 0]], "relaxed_in": "r²SCAN", "starting_structure": "a calculated one from the Alexandria database"}, "values": {"plasma_frequency_eV": 2.5, "rms_fermi_velocity_1e5_m_per_s": 2.83, "resistivity_times_mean_free_path_1e-16_ohm_m2": 25.0, "lowest_plasma_frequency_eV": 1.33, "highest_plasma_frequency_eV": 3.9, "resistivity_times_mean_free_path_along_best_axis_1e-16_ohm_m2": 11.3, "resistivity_times_mean_free_path_along_worst_axis_1e-16_ohm_m2": 63.9, "spin_polarisation_of_current_percent": 10}, "ground_state": {"method": "r²SCAN", "program": "dft", "energy_above_hull_meV_per_atom": 154, "magnetic_order": "ferrimagnetic", "kind_of_order_is_decided_in_this_method": false}, "notes_on_the_results": {"notes": ["The plasma frequency is 1.33 eV in the ab plane and 3.90 along c, with a root mean square of 2.50.", "The resistivity times λ is 63.9 × 10⁻¹⁶ Ω m² in the ab plane and 11.3 along c, with a harmonic mean of 25.0.", "The mean plasma frequency is 1.86 eV for the majority spin and 1.67 eV for the minority spin, which add in squares. In these sums the two spins have 0.18 and 0.16 states per eV and atom, with root-mean-square velocities of 2.87 and 2.77 × 10⁵ m/s. With one relaxation time, the current's spin polarisation is 10%, in favour of the majority spin.", "The remaining notes are on the crystal's structure and ground state.", "The magnetic order is undecided, since the lowest states are too close to rank with confidence."]}, "run_times": {"this_property": ["r²SCAN single point with band energies, 9 runs (20 atoms, 352 k-points, spin-polarised): from 24 s (bands at 55 k-points) to 2.5 min (bands at 320 k-points) on 16 vCPUs, summing to 11 min.", "BoltzTraP2, band interpolation and Boltzmann transport, 4 runs (20 atoms, 20 bands): from 4 s (55 irreducible k-points) to 10 s (930 irreducible k-points) on 4 vCPUs (AMD EPYC), summing to 26 s.", "Together these used 2.9 vCPU-hours."]}}